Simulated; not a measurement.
{"film": "RhAl", "face": "RhAl(110)", "precursor": "Rh(acac)(CO)2", "co_reactants": ["AlH3(N(CH3)3)"], "abbreviations": {"Hacac": "acetylacetone (enol), C5H8O2", "acac": "acetylacetonate, C5H7O2"}, "about": "A calculated cycle of thermal atomic layer deposition (ALD), in growth on one face of the film itself, so it says nothing of nucleation on another material. Its values are calculated, and use a measurement only where they say so. The precursor and the process may never have been tried, and volatility wasn't calculated. * marks an adsorbed species, (g) a gas and (s) a solid. Formulas show which atoms are joined, and no multiple bonds.", "caveat": "In rev-vdW-DF2's tests of this slab with Cl, CO and an adatom, a finer k-mesh than the energies' moved an energy of adsorption by up to 0.04 eV (2.3%), a wider cell (where the site was the same) by 0.009 eV (0.5%), and more held layers by 0.06 eV (3.7%), where the percentages are of those energies' mean size.", "series": ["Thermal ALD on RhAl(110) with AlH3(N(CH3)3), in which the metal's precursor changes", "Thermal ALD on RhAl(110) from Rh(acac)(CO)2, in which the co-reactant changes", "Thermal ALD from Rh(acac)(CO)2 and AlH3(N(CH3)3), in which the film or its face changes"], "conditions": "Rh(acac)(CO)2 at 10 Pa for 2 s, then AlH3(N(CH3)3) at 100 Pa for 10 s, each followed by 5 s in vacuum.", "method": {"slab": "The slab was cut from the crystal at rev-vdW-DF2's lattice (a = 2.990 Å), and is 6.4 Å thick, with its lowest 50% of atoms held and Al and Rh outermost. In rev-vdW-DF2 it had the lowest surface energy of 8 endings of 5 low-index faces that aren't polar, each in its smallest cell, at chemical potentials midway between those of the film's equilibria with its two neighbouring solids.", "dft": "Plane-wave PAW DFT in our DFT code. Each adsorbed fragment and each step was calculated alone on a slab about 11 to 14 Å wide. Learned potentials proposed poses and paths, and rev-vdW-DF2 gave the structures and the adsorbates' harmonic vibrations. r²SCAN+rVV10, optB88-vdW and RPBE are single points on those. optB88-vdW is close kin to rev-vdW-DF2, so their agreement shows little. RPBE has no dispersion, and can leave a molecule unbound on those structures, which acts as a false barrier to its landing, so its kinetics means little for bulky precursors.", "network": "The steps were listed by rule: the loss of each ligand, the scissions of small fragments, chosen transfers of H and of ligands, and the ways to volatile products. A step outside that list may be faster. A metal complex or silane that any of our cycles doses is taken only in the pose in which it lands, even where a step makes it on the face. Some have a form that is lower by 0.2 to about 2 eV, so such a step can be far too slow. A larger ligand breaks down only by the one or two routes that a rough search with the learned potential PET-MAD found easiest, and takes H in one order. That choice matters: for one Ru precursor, adding other cycles' carbon fragments cut the growth 7 to 600 times, and the precursor's own deposition thousands of times. The co-reactant by itself runs on all this cycle's steps, which depend on the precursor's ligands, so its own deposit, and whether growth counts as self-limited, can differ greatly between cycles on one face.", "rates": "Harmonic transition-state theory, on the adsorbates' own modes less a saddle's lowest, with those under 50 cm⁻¹ raised to that, and ideal gases with their full entropy. There's no tunnelling, and equivalent paths count once. Diffusion and a molecule's landing in its adsorbed state are assumed to have no barrier. An atom joins or leaves a solid, with no barrier, as a bare adatom. On a flat face a lone one usually lies well above the solid, so the last ligand may leave more easily at a real step or island. A metal atom can also do so with one of the face's O, as at a kink, and in a further run with one halogen. Either can give etching, which may or may not be real. Where DFT's layers of a compound film's own elements, or of Al or Zn, gather into islands, atoms also pass straight between those and the solids, which can speed etching as well as growth, though a step's values are a lone adatom's. Other atoms first have to leave theirs.", "simulation": "Our own mean-field rate equations, with 15 sites a nm² and nothing fitted to measurements, ran from the clean face for up to 100 cycles. Residues can go on building up for thousands, so even a growth that isn't marked as still changing may later fall, or stop. By-products never return, one with a metal, Si or B but no C or H leaves no faster than its vapour pressure in that functional allows (where it isn't also a reactant, and the calculated solids and 100 Pa of O2 can make it up; RPBE's is often many powers of ten above the others', and can give false etching), and the face keeps its structure. In a cycle, residues stay on top and block the face, and a solid that their chemical potentials favour is only noted. The precursor was also run by itself, on the steps that all its cycles on this face share, and once more with its metal's carbides, nitrides, oxides and phosphides free to grow and one atomic layer of the film within reach. Any carbon of its own can also become graphite, with no barrier, in a third such run, and in no other. In those three its own O, and its N except on a nitride, are crowded as its other fragments are. No other solid has a surface of its own, so the model can miss the growth of an oxide that ends a real window. The cycles ended sooner only where they repeated exactly, or were very slow to integrate. Any others are marked as still changing if their deposit varied by over 5% plus 0.005 atoms a nm² in the last 30, unless they swing. A swing's mean can depend on the time steps. The metal and each calculated compound of the film's two elements can grow, with no barrier to nucleation or to mixing, though a bare metal atom reaches a compound only through its pure solid, and one atomic layer of the earlier film can react in each cycle, or in the whole of a reactant's run by itself. Many windows rest on that depth. Bare foreign adatoms that are under 1e-20 a site name no solid, unless the face also holds islands of them, or bare carbon chains.", "crowding": "A fragment's binding weakens as in DFT's layers of it, or of one with the same two or more atoms other than H, and steeply beyond the densest, which a small cell can make too sharp for a large ligand. Any other, and NH3, is raised by the layer's spreading pressure times its van der Waals footprint, and if it's volatile by at most its binding. Any attraction in DFT's layers is left out, unless single atoms gather into islands. A gas with a calculated vapour pressure counts as volatile above 1e-4 Pa, a sharp switch that can itself start or stop the growth. Only this cycle's own layers lend their curves, so another cycle on this face may crowd the same fragment differently. A molecule that may lie on top of the layer takes almost no room, so one that evaporates slowly can pile up past a layer. A metal complex's saddle is raised as its reactants are, and any other by the mean of its two sides. There are no hydrogen bonds between unlike species, so NH3 and H2O are hindered too much. In 5678 of our rev-vdW-DF2 calculations of a fragment or a saddle in a layer of another, made after this rule was chosen, the mean rise was 0.52 eV, and 0.80 eV by this rule, whose mean error was 0.50 eV (77% of the rises' mean size). 40% of those layers were of O, CO, Cl or F, and 75% on pure metals. A full layer can jam, since a step's products need their whole size in it, which can give a false lack of growth. Growth can be very sensitive to those sizes: making one residue 7% smaller cut one cycle's a hundredfold, and giving fragments that differ only in H their own sizes, in place of one, moved some onsets by over 200 K, in several functionals alike. The model also assumes that H crowds only H, that bare metal atoms crowd only each other, that a co-reactant's own O, N, halogen, Si, B, Al or Zn species crowd only each other (but for O beside a halide or oxide precursor), and that all the rest crowd each other. In DFT's layers those groups do crowd each other. The assumption stands in for a real layer's defects and for reactions on top of it, so the groups' amounts can add up to more than a real face holds. One further run has a single group. Where a layer was calculated in two cells, and its lone fragment binds more strongly in the wider one than in the narrower, that gain is left out, as is any smaller repulsion. Once off its Al, the alane's amine is crowded with the precursor's residues, on its own layer's curve, but is raised by at most its binding."}, "checks_against_measurements": ["This model missed our pass mark against published processes (70% of each outcome right, and temperatures within 50 K, better than guessing their median and 75% in order). So did an earlier version, whose cases guided its changes. It ran at its own doses, on flat faces, and is fitted to no case, but wasn't built blind to any. Growth counted, self-limited or not, at any temperature that the paper tried, unless one foreign solid stayed favoured. The figures are rev-vdW-DF2's. Its new cases are too few for a pass. Of 6 processes that grew the metal, it grew it in 3, but all of those are just old cases with one more dose. In 6 that grew an oxide or a nitride, it grew no metal, but nothing else either. For 7 precursors, its temperatures of decomposition were a mean 219 K from the published ones (42% of the absolute temperature; +162 K with its sign), or 120 K (23%; +40 K) if their carbon can become graphite, against 85 K for guessing their median. Many of the published ones are only upper bounds, and one is disputed. On the old cases, which are no test of the changes, it grew the metal in 19 of the 24 that did (RPBE in 4, and rev-vdW-DF2 in 2 if every adsorbate crowds every other), and wrongly in 3 of the 11 that didn't. It was off by 78 K (16%; +58 K) in 18 lowest reported temperatures of growth, against 47 K for guessing, and by 267 K (50%; +255 K) in 8 of decomposition, or 126 K (24%; +37 K) with graphite, against 86 K. Temperatures outside 50 to 650 °C count as those ends, and without graphite 9 of the 15 precursors didn't decompose below 650 °C. Most of the processes that grew the metal burn the ligands of Ru, Rh or Ir, and none confirms the model's growth from a chloride, or of a silicide or an aluminide.", "Against the tabulated enthalpies of 26 whole reactions of 12 precursors (halides, carbonyls and RuO₄), for each molecule of precursor, the mean absolute error was 1.57 eV (47% of the mean size) in rev-vdW-DF2, 1.59 (47%) in r²SCAN+rVV10, 1.94 (57%) in optB88-vdW and 1.76 (52%) in RPBE. Every one was too far uphill in every method, so the methods' spread doesn't show this error. VASP repeated three of them in all but RPBE, and was a further 0.05 to 0.36 eV uphill (2% to 13% of the error). In rev-vdW-DF2, 93 differences between them of over 0.3 eV (5.1 on average) were 15% off, and 95% had the right sign. So rev-vdW-DF2 missed our pass mark (0.5 eV and 15%). For 3 that burn two precursors' ligands, the mean absolute error was 5.53 eV (8.9% of the mean size) in rev-vdW-DF2, 4.46 (7.1%) in r²SCAN+rVV10, 5.67 (9.1%) in optB88-vdW and 4.88 (7.8%) in RPBE. So rev-vdW-DF2 missed our pass mark (the same).", "Against 15 barriers of small molecules on Ru, Rh, Ir and NiAl, derived from measurements (three are those of functionals that match molecular beams, one of them RPBE), the mean absolute error was 0.41 eV (46% of the mean size) in rev-vdW-DF2, 0.50 (55%) in r²SCAN+rVV10, 0.35 (39%) in optB88-vdW and 0.16 (18%) in RPBE. On average rev-vdW-DF2 put the 7 from the gas 0.56 eV (77%) too low, the 5 splittings on the surface 0.29 eV (31%) too low and the 3 recombinations 0.28 eV (22%) too high. In rev-vdW-DF2, 29 differences between them of over 0.2 eV (0.87 on average) were 58% off, and 86% had the right sign. So rev-vdW-DF2 missed our pass mark (0.2 eV and 25%, with differences under 50% off and 85% right in sign). RPBE met it. Trends between faces are barely tested. No measured case had a halogen, a precursor or a large ligand, or was on Mo or a silicide.", "Against 9 binding energies of H, O and small molecules on Ru, Rh and Ir, derived from measurements, the mean absolute error was 0.33 eV (29% of the mean size) in rev-vdW-DF2, 0.49 (43%) in r²SCAN+rVV10, 0.33 (29%) in optB88-vdW and 0.29 (25%) in RPBE. In rev-vdW-DF2, all of them were too strong. RPBE's error is mostly that of NH₃ and two alkanes, which it binds too weakly or not at all. In rev-vdW-DF2, 7 differences between them of over 0.2 eV (0.61 on average) were 25% off, and 100% had the right sign. So rev-vdW-DF2 missed our pass mark (0.2 eV and 25%, with differences under 50% off and 85% right in sign). Trends between faces are barely tested. No measured case had a halogen, a precursor or a large ligand, or was on Mo or a compound."], "this_network": {"fragments": 109, "steps": {"with a saddle": 163, "with an estimated top": 1}, "layers": 20}, "how_steps_are_given": "Each functional's list is the reaction energy and the barrier (electronic, in eV), and log10 of the rate constant per second at 200, 300 and 400 °C. All are for the bare face, and count from reactants that lie apart, so crowding changes them. A rate is the constant times each reactant's coverage, and a landing's is for one site at its dose's pressure. The bonds and the prefactor are rev-vdW-DF2's, and the prefactor goes with the electronic barrier at 300 °C. The lists of fastest steps rank only scissions, chosen transfers and desorption, and not additions or most other reverse steps, which may be faster.", "cycle": {"simulation": "rev-vdW-DF2's at 100 °C", "outcome": "growth, off the film's composition, with solid Al2O3 favoured; the co-reactant by itself, from the clean face, goes on depositing its own metal", "its last cycle's balance for each Rh atom, to two figures, without traces but with side reactions, which an endless supply of gas can make huge": "Rh(acac)(CO)2(g) + 24 AlH3(N(CH3)3)(g) → 0.015 Rh4Al13(s) + 0.46 Rh2Al9(s) + 19 Al(s) + 0.99 AlH2(acac)(g) + 24 N(CH3)3(g) + 2 CO(g) + 36 H2(g)", "doubt": "For its gases to leave at 100 °C, the model's crowding has to weaken their binding: AlH2(acac)'s by at least 1.7 eV. On a real face they may stay, or react in another way.", "route": "One closed route along that cycle's net flows, for one unit of Rh2Al9. Others run beside it, so its net reaction needn't be the balance.", "net": {"reaction": "2 Rh(acac)(CO)2(g) + 11 AlH3(N(CH3)3)(g) → Rh2Al9(s) + 2 AlH2(acac)(g) + 11 N(CH3)3(g) + 4 CO(g) + 29/2 H2(g)", "electronic energy, and free energy at 200, 300 and 400 °C with each gas at 1 bar, in eV": {"rev-vdW-DF2": [-5.28, -17.02, -19.26, -21.53], "r²SCAN+rVV10": [-5.04, -16.77, -19.02, -21.29], "optB88-vdW": [-3.66, -15.39, -17.64, -19.91], "RPBE": [-7.23, -18.96, -21.21, -23.48]}, "agreement": "The functionals agree on the sign at 300 °C, where they differ by up to 3.57 eV, or 19% of its mean size.", "by_other_methods": {"about": "Enthalpy at 298 K, partly from measurement. The gases and the solid's free atoms are in each method, in Gaussians, with rev-vdW-DF2's vibrations. The atoms condense by their elements' measured enthalpies of sublimation (CRC Handbook, 2000), and a compound forms from its elements in rev-vdW-DF2. It has no spin–orbit coupling, whose lowering of a heavy atom would put deposition further downhill. No rate or simulation uses it. Against the tabulated enthalpies of 12 reductions of gaseous halides and oxides by H₂, the mean absolute error was 0.46 eV (20% of the mean size) in ωB97M-V, 0.55 (23%) in ωB97M(2) and 0.35 (15%) in CCSD(T). So ωB97M-V missed our pass mark (0.5 eV and 15%). On the 26 reactions by which the slabs' methods were checked, the mean absolute error was 0.72 eV (21% of the mean size) in ωB97M-V, 0.85 (25%) in ωB97M(2) and 0.32 (9.4%) in CCSD(T). On the 3 that burn ligands, the mean absolute error was 1.68 eV (2.7% of the mean size) in ωB97M-V, 1.68 (2.7%) in ωB97M(2) and 0.32 (2.1%) in CCSD(T) (on the 1 that gave a value). No scored case had Rh or Ir.", "enthalpy_at_25_°C_eV": {"CCSD(T)": -5.96, "ωB97M-V": -6.26, "ωB97M(2)": -5.0}}}, "doses": [{"dose": "Rh(acac)(CO)2", "sum": "2 Rh(acac)(CO)2(g) + 11 Al* → Rh2Al9(s) + 2 Al(acac)* + 4 CO(g)", "steps": [{"step": "Rh(acac)(CO)2(g) → Rh(acac)(CO)2*", "times": "2", "rev-vdW-DF2": [-2.77, 0.0, 3.7, 3.7, 3.6], "r²SCAN+rVV10": [-3.21, 0.0, 3.7, 3.7, 3.6], "optB88-vdW": [-2.69, 0.0, 3.7, 3.7, 3.6], "RPBE": [-0.36, 0.0, 0.3, -0.3, -0.7]}, {"step": "Rh(acac)(CO)2* → Rh(CH3C(O)CC(CH3)O)(CO)2* + H*", "times": "2", "note": "In DFT further bonds parted beyond its top.", "rev-vdW-DF2": [-0.35, 0.33, 11.8, 12.2, 12.5], "r²SCAN+rVV10": [-0.24, 0.48, 10.2, 10.9, 11.4], "optB88-vdW": [-0.42, 0.29, 12.3, 12.6, 12.9], "RPBE": [-0.67, 0.02, 13.0, 13.1, 13.1], "bonds_at_the_saddle": "C–H 1.54 Å", "log10_prefactor": 15.1}, {"step": "Rh(CH3C(O)CC(CH3)O)(CO)2* → Rh(CO)2* + CH3C(O)CC(CH3)O*", "times": "2", "rev-vdW-DF2": [-0.54, 0.06, 11.6, 11.7, 11.8], "r²SCAN+rVV10": [-0.61, 0.06, 11.6, 11.7, 11.8], "optB88-vdW": [-0.47, 0.04, 11.8, 11.9, 11.9], "RPBE": [-0.51, 0.06, 11.6, 11.7, 11.8], "bonds_at_the_saddle": "Rh–C 2.31 Å", "log10_prefactor": 12.2}, {"step": "CH3C(O)CC(CH3)O* + H* → acac*", "times": "2", "rev-vdW-DF2": [0.16, 0.63, 6.0, 7.2, 8.1], "r²SCAN+rVV10": [0.21, 0.71, 5.1, 6.5, 7.5], "optB88-vdW": [0.14, 0.59, 6.4, 7.6, 8.4], "RPBE": [0.39, 0.44, 6.6, 7.6, 8.3], "bonds_at_the_saddle": "C–H 1.57 Å", "log10_prefactor": 12.8}, {"step": "Al* + acac* → Al(acac)*", "times": "2", "note": "Its top is the highest of several saddles.", "rev-vdW-DF2": [-1.45, 0.77, 4.9, 6.3, 7.3], "r²SCAN+rVV10": [-1.57, 0.92, 3.2, 4.9, 6.1], "optB88-vdW": [-1.56, 0.72, 5.4, 6.7, 7.7], "RPBE": [-2.48, 0.71, 5.5, 6.8, 7.7], "bonds_at_the_saddle": "Al–O 2.38 Å", "log10_prefactor": 13.0}, {"step": "Rh(CO)2* → Rh(CO)* + CO*", "times": "2", "rev-vdW-DF2": [0.37, 0.65, 6.3, 7.5, 8.4], "r²SCAN+rVV10": [0.34, 0.61, 6.8, 8.0, 8.8], "optB88-vdW": [0.32, 0.63, 6.5, 7.7, 8.5], "RPBE": [0.16, 0.62, 6.7, 7.8, 8.6], "bonds_at_the_saddle": "Rh–C 2.63 Å", "log10_prefactor": 13.3}, {"step": "Rh(CO)* → Rh* + CO*", "times": "2", "rev-vdW-DF2": [0.17, 0.42, 8.1, 8.8, 9.4], "r²SCAN+rVV10": [0.16, 0.38, 8.6, 9.2, 9.7], "optB88-vdW": [0.18, 0.46, 7.7, 8.5, 9.1], "RPBE": [0.15, 0.56, 6.6, 7.6, 8.4], "bonds_at_the_saddle": "Rh–C 2.50 Å", "log10_prefactor": 12.6}, {"step": "CO* → CO(g)", "times": "4", "rev-vdW-DF2": [1.88, 1.88, -3.6, -0.3, 2.0], "r²SCAN+rVV10": [2.06, 2.06, -5.5, -1.9, 0.7], "optB88-vdW": [1.81, 1.81, -2.9, 0.3, 2.5], "RPBE": [1.52, 1.52, 0.2, 2.9, 4.7], "log10_prefactor": 16.3}, {"step": "Rh* → Rh(s)", "times": "2", "reaction_energy_eV": {"rev-vdW-DF2": -1.04, "r²SCAN+rVV10": -1.07, "optB88-vdW": -0.93, "RPBE": -0.76}}, {"step": "2/9 Rh(s) + Al* → 1/9 Rh2Al9(s)", "times": "9", "reaction_energy_eV": {"rev-vdW-DF2": -0.01, "r²SCAN+rVV10": -0.07, "optB88-vdW": 0.0, "RPBE": -0.24}}]}, {"dose": "AlH3(N(CH3)3)", "sum": "11 AlH3(N(CH3)3)(g) + 2 Al(acac)* → 2 AlH2(acac)(g) + 11 Al* + 11 N(CH3)3(g) + 29/2 H2(g)", "steps": [{"step": "AlH3(N(CH3)3)(g) → AlH3(N(CH3)3)*", "times": "11", "rev-vdW-DF2": [-3.18, 0.0, 4.9, 4.9, 4.9], "r²SCAN+rVV10": [-3.62, 0.0, 4.9, 4.9, 4.9], "optB88-vdW": [-3.03, 0.0, 4.9, 4.9, 4.9], "RPBE": [-2.24, 0.0, 4.9, 4.9, 4.9]}, {"step": "AlH3(N(CH3)3)* → AlH2(N(CH3)3)* + H*", "times": "11", "rev-vdW-DF2": [-0.02, 0.06, 12.9, 13.0, 13.0], "r²SCAN+rVV10": [-0.01, 0.07, 12.9, 12.9, 13.0], "optB88-vdW": [0.0, 0.08, 12.7, 12.8, 12.9], "RPBE": [-0.02, 0.07, 12.9, 13.0, 13.0], "bonds_at_the_saddle": "Al–H 2.53 Å", "log10_prefactor": 13.5}, {"step": "AlH2(N(CH3)3)* → AlH(N(CH3)3)* + H*", "times": "11", "rev-vdW-DF2": [-0.12, 0.07, 12.7, 12.8, 12.9], "r²SCAN+rVV10": [-0.23, 0.08, 12.6, 12.7, 12.8], "optB88-vdW": [0.01, 0.09, 12.5, 12.6, 12.7], "RPBE": [-0.09, 0.07, 12.7, 12.8, 12.9], "bonds_at_the_saddle": "Al–H 2.63 Å", "log10_prefactor": 13.4}, {"step": "AlH(N(CH3)3)* → Al(N(CH3)3)* + H*", "times": "11", "rev-vdW-DF2": [-0.22, 0.03, 13.0, 13.1, 13.1], "r²SCAN+rVV10": [-0.21, 0.04, 13.0, 13.1, 13.1], "optB88-vdW": [-0.2, 0.05, 13.0, 13.1, 13.1], "RPBE": [-0.23, 0.03, 13.0, 13.1, 13.1], "bonds_at_the_saddle": "Al–H 2.42 Å", "log10_prefactor": 13.4}, {"step": "Al(acac)* + H* → AlH(acac)*", "times": "2", "rev-vdW-DF2": [0.04, 0.07, 12.3, 12.5, 12.7], "r²SCAN+rVV10": [0.0, 0.05, 12.7, 12.8, 12.9], "optB88-vdW": [0.01, 0.06, 12.6, 12.7, 12.8], "RPBE": [0.01, 0.13, 11.9, 12.1, 12.3], "bonds_at_the_saddle": "Al–H 2.58 Å", "log10_prefactor": 13.2}, {"step": "AlH(acac)* + H* → AlH2(acac)*", "times": "2", "rev-vdW-DF2": [0.04, 0.08, 12.4, 12.6, 12.7], "r²SCAN+rVV10": [0.01, 0.06, 12.6, 12.7, 12.8], "optB88-vdW": [0.03, 0.07, 12.5, 12.6, 12.7], "RPBE": [0.03, 0.14, 11.7, 12.0, 12.2], "bonds_at_the_saddle": "Al–H 2.50 Å", "log10_prefactor": 13.3}, {"step": "AlH2(acac)* → AlH2(acac)(g)", "times": "2", "rev-vdW-DF2": [3.2, 3.2, -15.6, -9.8, -5.8], "r²SCAN+rVV10": [3.7, 3.7, -21.0, -14.3, -9.6], "optB88-vdW": [3.07, 3.07, -14.2, -8.7, -4.8], "RPBE": [2.3, 2.3, -6.1, -1.9, 0.9], "log10_prefactor": 18.3}, {"step": "Al(N(CH3)3)* → Al* + N(CH3)3*", "times": "11", "rev-vdW-DF2": [0.44, 1.06, 2.7, 4.6, 5.9], "r²SCAN+rVV10": [0.62, 1.3, 0.2, 2.5, 4.1], "optB88-vdW": [0.38, 1.01, 3.3, 5.1, 6.3], "RPBE": [0.79, 1.06, 2.7, 4.6, 5.9], "bonds_at_the_saddle": "Al–N 3.48 Å", "log10_prefactor": 13.9}, {"step": "N(CH3)3* → N(CH3)3(g)", "times": "11", "rev-vdW-DF2": [1.03, 1.03, 6.7, 8.4, 9.5], "r²SCAN+rVV10": [1.13, 1.13, 5.6, 7.5, 8.8], "optB88-vdW": [1.12, 1.12, 5.7, 7.6, 8.8], "RPBE": [0.12, 0.12, 13.0, 13.1, 13.1], "log10_prefactor": 17.4}, {"step": "2 H* → H2*", "times": "29/2", "rev-vdW-DF2": [0.47, 0.48, 7.8, 8.9, 9.7], "r²SCAN+rVV10": [0.49, 0.49, 7.6, 8.8, 9.6], "optB88-vdW": [0.45, 0.48, 8.0, 9.1, 9.9], "RPBE": [0.43, 0.45, 8.3, 9.3, 10.0], "bonds_at_the_saddle": "H–H 1.18 Å", "log10_prefactor": 13.2}, {"step": "H2* → H2(g)", "times": "29/2", "rev-vdW-DF2": [0.52, 0.52, 9.4, 10.3, 10.9], "r²SCAN+rVV10": [0.71, 0.71, 7.3, 8.5, 9.4], "optB88-vdW": [0.41, 0.41, 10.5, 11.2, 11.6], "RPBE": [0.3, 0.3, 11.7, 12.1, 12.5], "log10_prefactor": 14.8}]}]}, "competing_reactions": {"fastest_steps_of_each_reactant_and_ligand": {"Rh(acac)(CO)2*": [{"step": "Rh(acac)(CO)2* → Rh(CH3C(O)CC(CH3)O)(CO)2* + H*", "values": "as above"}, {"step": "Rh(acac)(CO)2* → Rh(CO)2* + acac*", "rev-vdW-DF2": [-0.73, 0.41, 9.6, 10.4, 11.0], "r²SCAN+rVV10": [-0.65, 0.47, 9.0, 9.9, 10.6], "optB88-vdW": [-0.74, 0.24, 11.4, 11.9, 12.3], "RPBE": [-0.79, 0.15, 12.3, 12.7, 12.9], "bonds_at_the_saddle": "Rh–C 3.02 Å", "log10_prefactor": 14.0}, {"step": "Rh(acac)(CO)2* → Rh(acac)(CO)* + CO*", "rev-vdW-DF2": [-0.64, 0.51, 8.6, 9.6, 10.3], "r²SCAN+rVV10": [-0.69, 0.55, 8.2, 9.2, 10.0], "optB88-vdW": [-0.7, 0.46, 9.2, 10.1, 10.7], "RPBE": [-1.01, 0.13, 12.6, 12.9, 13.1], "bonds_at_the_saddle": "Rh–C 3.13 Å", "log10_prefactor": 14.1}, {"step": "Rh(acac)(CO)2* → Rh(acac)(CO)2(g)", "rev-vdW-DF2": [2.77, 2.77, -9.3, -4.2, -0.6], "r²SCAN+rVV10": [3.21, 3.21, -14.0, -8.0, -3.9], "optB88-vdW": [2.69, 2.69, -8.5, -3.5, 0.0], "RPBE": [0.36, 0.36, 13.0, 13.1, 13.1], "log10_prefactor": 20.2}], "AlH3(N(CH3)3)*": [{"step": "AlH3(N(CH3)3)* → AlH2(N(CH3)3)* + H*", "values": "as above"}, {"step": "AlH3(N(CH3)3)* → AlH3* + N(CH3)3*", "rev-vdW-DF2": [0.31, 0.9, 5.1, 6.7, 7.8], "r²SCAN+rVV10": [0.36, 0.99, 4.2, 5.9, 7.1], "optB88-vdW": [0.31, 0.89, 5.2, 6.8, 7.9], "RPBE": [0.46, 0.81, 6.0, 7.4, 8.4], "bonds_at_the_saddle": "Al–N 3.93 Å", "log10_prefactor": 14.6}, {"step": "AlH3(N(CH3)3)* → AlH3(N(CH3)3)(g)", "rev-vdW-DF2": [3.18, 3.18, -16.0, -10.3, -6.3], "r²SCAN+rVV10": [3.62, 3.62, -20.8, -14.2, -9.6], "optB88-vdW": [3.03, 3.03, -14.4, -9.0, -5.2], "RPBE": [2.24, 2.24, -6.0, -2.0, 0.8], "log10_prefactor": 17.7}], "acac*": [{"step": "acac* → CH3C(O)CC(CH3)O* + H*", "rev-vdW-DF2": [-0.16, 0.47, 10.0, 10.7, 11.2], "r²SCAN+rVV10": [-0.21, 0.5, 9.7, 10.4, 11.0], "optB88-vdW": [-0.14, 0.45, 10.2, 10.9, 11.4], "RPBE": [-0.39, 0.05, 13.0, 13.1, 13.1], "bonds_at_the_saddle": "C–H 1.57 Å", "log10_prefactor": 14.9}, {"step": "acac* → CH3CCHC(CH3)O* + O*", "rev-vdW-DF2": [-0.1, 0.39, 9.0, 9.7, 10.1], "r²SCAN+rVV10": [-0.17, 0.42, 8.7, 9.4, 9.9], "optB88-vdW": [-0.17, 0.31, 9.9, 10.4, 10.7], "RPBE": [-0.15, 0.47, 8.2, 9.0, 9.5], "bonds_at_the_saddle": "C–O 1.95 Å", "log10_prefactor": 13.1}, {"step": "acac* → CH3C(CH)O* + CH3CO*", "rev-vdW-DF2": [0.08, 0.65, 6.8, 8.0, 8.8], "r²SCAN+rVV10": [-0.03, 0.63, 7.0, 8.2, 9.0], "optB88-vdW": [0.06, 0.62, 7.2, 8.3, 9.0], "RPBE": [-0.17, 0.47, 8.7, 9.5, 10.1], "bonds_at_the_saddle": "C–C 2.08 Å", "log10_prefactor": 13.7}], "CO*": [{"step": "CO* → CO(g)", "values": "as above"}, {"step": "CO* → C* + O*", "rev-vdW-DF2": [1.41, 2.69, -16.0, -11.1, -7.7], "r²SCAN+rVV10": [1.41, 2.88, -17.9, -12.7, -9.0], "optB88-vdW": [1.26, 2.67, -15.8, -10.9, -7.5], "RPBE": [1.98, 3.08, -20.1, -14.5, -10.6], "bonds_at_the_saddle": "C–O 1.78 Å", "log10_prefactor": 12.6}], "N(CH3)3*": [{"step": "N(CH3)3* → N(CH3)3(g)", "values": "as above"}, {"step": "N(CH3)3* → CH3N(CH2)CH3* + H*", "rev-vdW-DF2": [-0.01, 0.79, 5.5, 6.7, 7.6], "r²SCAN+rVV10": [-0.11, 0.76, 5.9, 7.1, 7.9], "optB88-vdW": [0.11, 0.93, 4.0, 5.5, 6.5], "RPBE": [0.23, 0.99, 3.4, 5.0, 6.1], "bonds_at_the_saddle": "C–H 1.53 Å", "log10_prefactor": 13.7}]}, "the_precursor_alone": {"about": "One dose and purge of the precursor on the clean face at 400 °C, in rev-vdW-DF2's simulation.", "gases_given_off_less_taken_up_per_nm2": {"CO(g)": 15, "Rh(acac)(CO)2(g)": -7.7, "CH3CCC(CH3)O(g)": 7.0, "H2(g)": 5.4, "CH3CCH(g)": 0.042, "C2H2(g)": 0.01, "CH3CHO(g)": 0.0051}, "left_on_each_nm2": {"O*": 8.3, "CCCHCC*": 0.63, "Rh*": 0.52}, "one_of_its_routes": "Rh(acac)(CO)2(g) → Rh(s) + CH3CCC(CH3)O(g) + 2 CO(g) + 1/2 H2(g) + O*", "steps": [{"step": "Rh(acac)(CO)2(g) → Rh(acac)(CO)2*", "values": "as above"}, {"step": "Rh(acac)(CO)2* → Rh(CH3C(O)CC(CH3)O)(CO)2* + H*", "values": "as above"}, {"step": "Rh(CH3C(O)CC(CH3)O)(CO)2* → Rh(CO)2* + CH3C(O)CC(CH3)O*", "values": "as above"}, {"step": "CH3C(O)CC(CH3)O* → CH3CCC(CH3)O* + O*", "rev-vdW-DF2": [-0.23, 0.72, 5.1, 6.3, 7.2], "r²SCAN+rVV10": [-0.25, 0.76, 4.7, 6.1, 7.0], "optB88-vdW": [-0.29, 0.68, 5.6, 6.8, 7.6], "RPBE": [-0.08, 1.01, 2.0, 3.8, 5.1], "bonds_at_the_saddle": "C–O 1.73 Å", "log10_prefactor": 12.7}, {"step": "CH3CCC(CH3)O* → CH3CCC(CH3)O(g)", "rev-vdW-DF2": [2.81, 2.81, -9.7, -4.6, -1.1], "r²SCAN+rVV10": [3.04, 3.04, -12.2, -6.7, -2.8], "optB88-vdW": [2.76, 2.76, -9.3, -4.2, -0.7], "RPBE": [1.44, 1.44, 4.8, 7.4, 9.1], "log10_prefactor": 20.1}, {"step": "Rh(CO)2* → Rh(CO)* + CO*", "values": "as above"}, {"step": "Rh(CO)* → Rh* + CO*", "values": "as above"}, {"step": "CO* → CO(g)", "times": "2", "values": "as above"}, {"step": "2 H* → H2*", "times": "1/2", "values": "as above"}, {"step": "H2* → H2(g)", "times": "1/2", "values": "as above"}, {"step": "Rh* → Rh(s)", "values": "as above"}]}, "by_thermodynamics": {"about": "Each reactant's most favourable overall reaction by itself or with the film, whatever its rate, among the calculated solids and this network's gases, by rev-vdW-DF2's free energy at 300 °C.", "Rh(acac)(CO)2": {"reaction": "8/3 RhAl(s) + Rh(acac)(CO)2(g) → 4/3 Al2O3(s) + 11/3 Rh(s) + 21/4 C(s) + 7/4 CH4(g)", "electronic energy, and free energy at 200, 300 and 400 °C with each gas at 1 bar, in eV": {"rev-vdW-DF2": [-10.55, -10.14, -10.03, -9.92], "r²SCAN+rVV10": [-11.25, -10.84, -10.74, -10.62], "optB88-vdW": [-11.25, -10.84, -10.73, -10.62], "RPBE": [-6.99, -6.58, -6.47, -6.36]}, "agreement": "The functionals agree on the sign at 300 °C, where they differ by up to 4.27 eV, or 45% of its mean size."}, "AlH3(N(CH3)3)": {"reaction": "AlH3(N(CH3)3)(g) → AlN(s) + 3 CH4(g)", "electronic energy, and free energy at 200, 300 and 400 °C with each gas at 1 bar, in eV": {"rev-vdW-DF2": [-4.87, -5.97, -6.21, -6.44], "r²SCAN+rVV10": [-5.29, -6.39, -6.63, -6.86], "optB88-vdW": [-4.94, -6.04, -6.27, -6.5], "RPBE": [-4.98, -6.09, -6.32, -6.55]}, "agreement": "The functionals agree on the sign at 300 °C, where they differ by up to 0.42 eV, or 7% of its mean size."}}, "decomposition_in_the_gas": {"method": "Single points in Gaussian bases in our DFT code, on PBE0-D3(BJ) structures, for the single steps that a search with the learned potential OrbMol-v2 found likeliest. Saddles have transition-state theory's rates, and bonds that break without one a ceiling, from rejoining at every collision. The rates are for 10 Pa of the vapour in 100 Pa of N2, and are forward ones alone, so less is lost where the products rejoin. Surfaces, chains and routes of several steps aren't counted, and can be far faster. Against 5 measured rates of silanes' and aluminium alkyls' eliminations at high pressure, the rates were off by a mean factor of 18.1 in ωB97M-V, 19.8 in PBE0-D3(BJ) and 86.0 in r²SCAN-D4. As free-energy barriers, in ωB97M-V, 8 differences between them of over 0.2 eV (0.68 on average) were 29% off, and 100% had the right sign. So ωB97M-V missed our pass mark (tenfold, with differences under 50% off and 85% right in sign). No transition metal's rate was checked, nor the slowing at low pressure. These rates aren't in the simulation.", "Rh(acac)(CO)2": {"no_result": "It isn't given here."}, "AlH3(N(CH3)3)": {"fastest_at_400_°C": "AlH3(N(CH3)3) → AlH3 + N(CH3)3", "log10 of a ceiling on the calculated channels' forward rate per second at 200, 300 and 400 °C": {"ωB97M-V": [2.3, 4.2, 5.3], "PBE0-D3(BJ)": [2.3, 4.2, 5.3], "r²SCAN-D4": [2.0, 4.1, 5.2], "ωB97M(2)": [2.2, 4.2, 5.3], "CCSD(T)": [2.1, 4.1, 5.3]}}}}, "simulated_growth": {"about": "Simulated every 25 °C. Growth is the metal's atoms a nm² in the last cycle, and counts from 0.15. It's unlimited, as in chemical vapour deposition, if it's over 30 or if a dose of the precursor by itself still deposits over a quarter as much after 200 to 1,900 s of it, on the shared steps, which lack any traps or routes that this cycle's add. That deposit may then still be changing, by tenfold or more. What one reactant deposits otherwise is named at about that share, and etching is a net loss of the metal. Such rates assume an endless supply of gas. Self-limited growth needn't be saturated, since the cycle may clear the residues that stop a reactant by itself. A window is where growth is self-limited, the metal's share of the deposit is within 9 at.% of the film's, the precursor doesn't go on depositing with its residues, and no foreign solid is named. One is named only if it's favoured at the end of every dose (in unlimited growth, of the precursor's), among the elements and the incomplete set of compounds, nearly all binary, that were calculated. The face also has to hold over one atom a nm² of each of its foreign elements, even if only in whole ligands, so a solid may be favoured within a window too. Of several, the one that gains most for each of its atoms is named, though another may be more stable. All four functionals put every checked deposition from a halide, a carbonyl or RuO4 too far uphill, by about half of its enthalpy's mean size, so a lack of growth, or etching, may be false even where they agree.", "doubt": "The precursor's carbon has no sink in the model's main runs, so any that stays shuts the face, and limits the growth by assumption. A lack of deposition by the precursor alone, or a window's upper end, is therefore no sign that it's stable. In the other limit, if its carbon can also become graphite with no barrier, which may be too easy, the precursor alone still stops up to 650 °C in rev-vdW-DF2. Other residues, or fragments that don't reach bare C, can still shut the face, so that is no sign of stability either. In rev-vdW-DF2 at 325 and 400 °C a dose converts or removes nearly all of the main solid in the one layer within reach, so with a deeper reach it might go on. Near or below the simulated amounts of O*, DFT's layers rebuild the face or react, so their saturation is unsure, and a real face may go on reacting.", "rev-vdW-DF2": {"outcomes": {"50 °C": "no growth of RhAl, with solid Al2O3 favoured; the co-reactant by itself, from the clean face, goes on depositing its own metal", "75 °C": "the cycles deposit an excess of the co-reactant's metal, with solid Al2O3 favoured; the co-reactant by itself, from the clean face, goes on depositing its own metal", "100 °C": "growth, off the film's composition, with solid Al2O3 favoured; the co-reactant by itself, from the clean face, goes on depositing its own metal", "125 °C": "the cycles deposit an excess of the co-reactant's metal, off the film's composition, with solid Al2O3 favoured; the co-reactant by itself, from the clean face, goes on depositing its own metal", "150 to 200 °C": "the cycles deposit an excess of the co-reactant's metal, with solid Al2O3 favoured; the co-reactant by itself, from the clean face, goes on depositing its own metal", "225 to 300 °C": "the cycles deposit an excess of the co-reactant's metal, off the film's composition, with solid Al2O3 favoured; the co-reactant by itself, from the clean face, goes on depositing its own metal", "325 °C": "the cycles deposit an excess of the co-reactant's metal, off the film's composition, with solid Al2O3 favoured; a dose converts or removes nearly all of the main solid within reach, so the amounts may depend on that assumed depth; the co-reactant by itself, from the clean face, goes on depositing its own metal", "350 to 375 °C": "the cycles deposit an excess of the co-reactant's metal, off the film's composition, with solid Al2O3 favoured; the co-reactant by itself, from the clean face, goes on depositing its own metal", "400 to 475 °C": "the cycles deposit an excess of the co-reactant's metal, off the film's composition, with solid Al2O3 favoured; a dose converts or removes nearly all of the main solid within reach, so the amounts may depend on that assumed depth; the co-reactant by itself, from the clean face, goes on depositing its own metal", "500 °C": "the cycles deposit an excess of the co-reactant's metal, off the film's composition, with solid C favoured; a dose converts or removes nearly all of the main solid within reach, so the amounts may depend on that assumed depth; the co-reactant by itself, from the clean face, goes on depositing its own metal", "525 to 650 °C": "the cycles deposit an excess of the co-reactant's metal, off the film's composition, with solid C favoured; the co-reactant by itself, from the clean face, goes on depositing its own metal"}, "°C": [100, 150, 200, 250, 300, 350, 400], "Rh in a cycle": [1.0, 0.036, 0.13, 0.36, 2.0, 2.0, 3.6], "Al in a cycle": [24, 970, 18000, 190000, 1400000, 7000000, 11000000], "Rh from the precursor alone, with no sink for its carbon": [0.017, 0, 0, 0, 0, 0, 0], "Rh from the precursor alone, if its residues can form solids, and its carbon graphite, with no barrier": [0.017, 0, 0, 0, 0, 0, 0], "atoms from AlH3(N(CH3)3) alone, in one dose after a long exposure of the clean face": [24, 970, 18000, 190000, 1400000, 7000000, 11000000], "still_changing_in_the_last_cycle": "50 and 125 to 150 °C", "C left in broken ligands by its first dose": [5.4, 0.041, 0.087, 0.13, 0.28, 0.78, 3.2], "at_50_°C_where_the_cycles_give_no_growth": {"left_on_each_nm2": {"Al*": 12, "Al(N(CH3)3)*": 3.4, "Rh(CO)2*": 2.9, "O*": 1.6}, "most_limiting_step": "Rh(CO)* → Rh* + CO*, in the dose and purge of AlH3(N(CH3)3). Its barrier on the bare face is 0.42 eV. Made ten times faster both ways, it raises the growth a few cycles later from 0.011 to 0.025, the most of 14 tried that pile up no residue. Over the last 20 of 200 more cycles the mean growth is 0.025 with that haste, and 0.011 without. It makes a bare adatom, which real growth may not need."}}, "r²SCAN+rVV10": {"outcomes": {"50 to 100 °C": "no growth of RhAl, with solid Al2O3 favoured", "125 °C": "no growth of RhAl, with solid Al2O3 favoured; the co-reactant by itself, from the clean face, goes on depositing its own metal", "150 to 350 °C": "the cycles deposit an excess of the co-reactant's metal, with solid Al2O3 favoured; the co-reactant by itself, from the clean face, goes on depositing its own metal", "375 to 450 °C": "the cycles deposit an excess of the co-reactant's metal, off the film's composition, with solid Al2O3 favoured; the co-reactant by itself, from the clean face, goes on depositing its own metal", "475 to 525 °C": "the cycles deposit an excess of the co-reactant's metal, off the film's composition, with solid Al2O3 favoured; a dose converts or removes nearly all of the main solid within reach, so the amounts may depend on that assumed depth; the co-reactant by itself, from the clean face, goes on depositing its own metal", "550 °C": "the cycles deposit an excess of the co-reactant's metal, off the film's composition, with solid C favoured; a dose converts or removes nearly all of the main solid within reach, so the amounts may depend on that assumed depth; the co-reactant by itself, from the clean face, goes on depositing its own metal", "575 to 600 °C": "the cycles deposit an excess of the co-reactant's metal, off the film's composition, with solid Al2O3 favoured; a dose converts or removes nearly all of the main solid within reach, so the amounts may depend on that assumed depth; the co-reactant by itself, from the clean face, goes on depositing its own metal", "625 to 650 °C": "the cycles deposit an excess of the co-reactant's metal, off the film's composition, with solid Al2O3 favoured; the co-reactant by itself, from the clean face, goes on depositing its own metal"}, "°C": [100, 150, 200, 250, 300, 350, 400], "Rh in a cycle": [0, 0.093, 0, 0.0057, 0.032, 0.13, 0.92], "Al in a cycle": [0.034, 1.6, 52, 970, 11000, 82000, 470000], "Rh from the precursor alone, with no sink for its carbon": [0.0072, 0, 0, 0, 0, 0, 0], "Rh from the precursor alone, if its residues can form solids, and its carbon graphite, with no barrier": [0.0072, 0, 0, 0, 0, 0, 0], "atoms from AlH3(N(CH3)3) alone, in one dose after a long exposure of the clean face": [0, 1.8, 53, 970, 11000, 82000, 470000], "still_changing_in_the_last_cycle": "125 °C", "earlier_cycles_that_did_grow_where_the_last_doesn't,_if_ten_or_more": {"100 °C": 26}, "C left in broken ligands by its first dose": [7.5, 1.1, 0.06, 0.11, 0.3, 0.86, 2.3], "at_125_°C_where_the_cycles_give_no_growth": {"left_on_each_nm2": {"Al*": 12, "O*": 9.9, "Al(N(CH3)3)*": 3.4, "H*": 0.77}, "most_limiting_step": "Rh(CO)2* → Rh(CO)* + CO*, in the dose and purge of Rh(acac)(CO)2. Its barrier on the bare face is 0.61 eV. Made ten times faster both ways, it raises the growth a few cycles later from 0.0095 to 0.035, the most of 15 tried that pile up no residue. Over the last 20 of 200 more cycles the mean growth is 0.045 with that haste, and 0.015 without."}}, "optB88-vdW": {"outcomes": {"50 °C": "the cycles deposit an excess of the co-reactant's metal, with solid Al2O3 favoured; the co-reactant by itself, from the clean face, goes on depositing its own metal", "75 °C": "growth, off the film's composition, with solid Al2O3 favoured; the co-reactant by itself, from the clean face, goes on depositing its own metal", "100 to 125 °C": "the cycles deposit an excess of the co-reactant's metal, off the film's composition, with solid Al2O3 favoured; the co-reactant by itself, from the clean face, goes on depositing its own metal", "150 to 325 °C": "the cycles deposit an excess of the co-reactant's metal, with solid Al2O3 favoured; the co-reactant by itself, from the clean face, goes on depositing its own metal", "350 to 500 °C": "the cycles deposit an excess of the co-reactant's metal, off the film's composition, with solid Al2O3 favoured; the co-reactant by itself, from the clean face, goes on depositing its own metal", "525 to 650 °C": "the cycles deposit an excess of the co-reactant's metal, off the film's composition, with solid C favoured; the co-reactant by itself, from the clean face, goes on depositing its own metal"}, "°C": [100, 150, 200, 250, 300, 350, 400], "Rh in a cycle": [0.74, 0, 0, 0.022, 0.072, 0.24, 0.72], "Al in a cycle": [120, 4000, 65000, 610000, 3900000, 11000000, 11000000], "Rh from the precursor alone, with no sink for its carbon": [0, 0, 0, 0, 0, 0, 0], "Rh from the precursor alone, if its residues can form solids, and its carbon graphite, with no barrier": [0, 0, 0, 0, 0, 0, 0], "atoms from AlH3(N(CH3)3) alone, in one dose after a long exposure of the clean face": [120, 4000, 65000, 610000, 3900000, 11000000, 11000000], "still_changing_in_the_last_cycle": "100 to 150 °C", "C left in broken ligands by its first dose": [7.1, 0.37, 0.37, 0.39, 0.71, 2.0, 5.4]}, "RPBE": {"outcomes": {"50 °C": "no growth of RhAl, with solid Al2O3 favoured; the co-reactant by itself, from the clean face, goes on depositing its own metal", "75 to 325 °C": "the cycles deposit an excess of the co-reactant's metal, with solid Al2O3 favoured; the co-reactant by itself, from the clean face, goes on depositing its own metal", "350 to 425 °C": "the cycles deposit an excess of the co-reactant's metal, with solid C favoured; the co-reactant by itself, from the clean face, goes on depositing its own metal", "450 to 475 °C": "the cycles deposit an excess of the co-reactant's metal, off the film's composition, with solid Al2O3 favoured; the co-reactant by itself, from the clean face, goes on depositing its own metal", "500 to 650 °C": "the cycles deposit an excess of the co-reactant's metal, off the film's composition; the co-reactant by itself, from the clean face, goes on depositing its own metal"}, "°C": [100, 150, 200, 250, 300, 350, 400], "Rh in a cycle": [0.011, 0.0078, 0.0079, 0.0083, 0.0097, 0.017, 0.022], "Al in a cycle": [25, 1000, 19000, 200000, 1400000, 7100000, 11000000], "Rh from the precursor alone, with no sink for its carbon": [0.022, 0.008, 0.0077, 0.008, 0.0085, 0.0093, 0.01], "Rh from the precursor alone, if its residues can form solids, and its carbon graphite, with no barrier": [0.022, 0.008, 0.0077, 0.008, 0.0085, 0.0093, 0.01], "atoms from AlH3(N(CH3)3) alone, in one dose after a long exposure of the clean face": [26, 1000, 19000, 200000, 1400000, 7100000, 11000000], "still_changing_in_the_last_cycle": "50 and 100 °C", "C left in broken ligands by its first dose": [2.8, 0, 0, 0, 0, 0, 0], "at_50_°C_where_the_cycles_give_no_growth": {"left_on_each_nm2": {"Al*": 16, "Al(N(CH3)3)*": 3.4, "CO*": 2.0, "O*": 1.1}}}, "rev-vdW-DF2, if every adsorbate crowds every other": {"50 to 75 °C": "the cycles deposit an excess of the co-reactant's metal; the co-reactant by itself, from the clean face, goes on depositing its own metal", "100 to 150 °C": "the cycles deposit an excess of the co-reactant's metal, with solid Al2O3 favoured; the co-reactant by itself, from the clean face, goes on depositing its own metal", "175 to 650 °C": "the cycles deposit an excess of the co-reactant's metal, off the film's composition; the co-reactant by itself, from the clean face, goes on depositing its own metal"}}, "one_simulated_cycle": {"about": "Cycle 100 of rev-vdW-DF2's simulation at 100 °C, on each nm². Only the largest amounts are given.", "doses": [{"dose": "Rh(acac)(CO)2", "gases_given_off_less_taken_up": {"CO(g)": 1.8, "Rh(acac)(CO)2(g)": -1.0, "N(CH3)3(g)": 0.99, "H2(g)": 0.3, "CH3CCC(CH3)O(g)": 0.0063}, "left_after_its_purge": {"Al*": 16, "O*": 3.2, "Rh(CO)2*": 2.1, "Al(N(CH3)3)*": 2.0, "Al(acac)*": 1.0, "AlH*": 0.23}, "change_in_solids": {"Al(s)": -2.0, "Rh2Al9(s)": 0.27}}, {"dose": "AlH3(N(CH3)3)", "gases_given_off_less_taken_up": {"H2(g)": 37, "AlH3(N(CH3)3)(g)": -25, "N(CH3)3(g)": 24, "AlH2(acac)(g)": 1.0, "CO(g)": 0.29}, "left_after_its_purge": {"Al*": 16, "O*": 3.2, "Al(N(CH3)3)*": 3.0, "Rh(CO)2*": 1.7, "AlH*": 0.82, "CO*": 0.68}, "change_in_solids": {"Al(s)": 22, "Rh2Al9(s)": 0.21}}]}, "simulated_window_up_to_400_°C": {"rev-vdW-DF2": "none", "r²SCAN+rVV10": "none", "optB88-vdW": "none", "RPBE": "none", "agreement": "No functional has one.", "rev-vdW-DF2, if every adsorbate crowds every other": "none"}}